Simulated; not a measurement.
{"formula": "AgFeO2", "space_group": "P6_3/mmc", "property": "surface energy and band edges", "of": {"face": "(1 1 -2 0)", "termination": "AgFeO2, with AgFeO2 at 1.52 Å beneath it as cut"}, "method": {"name": "r²SCAN+U (U = 2.5 eV on Fe) on a slab, with HSE06 for the band edges that are marked so", "program": "dft", "known_error": "Magnets with a gap are untested, and on ten faces of other crystals ionisation energies were on average 0.8 eV too low in r²SCAN and 0.4 eV off in HSE06, and up to 1.7 and 1.1 too low. No slab in those tests had a U."}, "notes": ["The slab was started in the crystal's magnetic order, and no other was tried at the face.", "The moments are sizes, for each element's outermost atoms, however deep those lie. Each is within a sphere whose radius is about 0.4 of its atom's shortest bond, so a change in that bond at the face changes the value by that alone.", "With a U, the d or f electrons at a face may have several states, and no other was sought.", "The slab is bare and stoichiometric. A learned potential (PET-OMat) chose its cut and starting positions, from which r²SCAN+U relaxed it, with its middle held. A reconstruction may have been missed.", "The remaining notes are on the crystal's structure and ground state.", "In our tests on oxides, the gap in r²SCAN with a U missed measured ones by 0.5 eV on average, and was about as often too wide as too narrow.", "r²SCAN+U can choose the wrong magnetic order, or give one to a crystal that really has none."], "caution": "The crystal's structure or ground state is in some doubt; see the notes after the results.", "structure": {"cell": {"a": 3.043, "c": 12.448}, "sites": [["Ag", "2c", "1/3", "2/3", 0.25], ["Fe", "2a", 0, 0, 0], ["O", "4f", "1/3", "2/3", 0.0823]], "relaxed_in": "r²SCAN+U (U = 2.5 eV on Fe)", "starting_structure": "a calculated one from the Materials Project", "slab": {"atoms": 192, "thickness_A": 18.2, "surface_cell": {"a": 10.56, "b": 12.45, "gamma": 90.0}}}, "values": {"surface_energy_J_per_m2": 1.03, "ionisation_energy_eV": 5.32, "electron_affinity_eV": 3.67, "ionisation_energy_hse06_eV": 5.85, "electron_affinity_hse06_eV": 3.31, "gap_at_face_eV": 1.66, "tensile_surface_stress_averaged_over_directions_N_per_m": 0.7, "outer_atoms_move_out_from_slab_middle_A": {"Ag": -0.06, "Fe": -0.21, "O": 0.0}, "moment_within_spheres_of_topmost_atoms_μB": {"Fe": 3.7}, "their_moment_within_spheres_in_the_crystal_μB": {"Fe": 4.01}}, "ground_state": {"method": "r²SCAN+U", "program": "dft", "energy_above_hull_meV_per_atom": 0, "magnetic_order": "antiferromagnetic"}, "notes_on_the_results": {"notes": ["The cut breaks 12.2 Fe–O (2.03 Å) bonds per nm², besides 12.2 Ag–Ag (3.04 to 3.05 Å) contacts, for the two new faces together.", "Another cut of this face gives 0.97 J/m².", "The remaining notes are on the crystal's structure and ground state.", "In its magnetic order, a distortion strains the crystal by up to 0.2%, which is averaged out in the structure that is given."]}, "run_times": {"this_property": ["The learned potential PET-OMat, first guess at the structure, which DFT may not use (32 atoms): 10 s on 4 vCPUs (Intel Xeon).", "The learned potential PET-OMat, screening and relaxations of candidate slabs, 6 runs: from 12 s (at most 96 atoms) to 5.0 min (at most 170 atoms, 5 faces) on 16 vCPUs, summing to 12 min.", "r²SCAN+U relaxation in a fixed cell, 10 runs (spin-polarised, cell with vacuum): from 39 s (32 atoms, 12 k-points, 5 steps) to 15 min (192 atoms, 4 k-points, 7 steps) on 16 vCPUs (AMD EPYC), summing to 59 min.", "r²SCAN+U single point, 18 runs (spin-polarised): from 16 s (32 atoms, 42 k-points) to 9.7 min (128 atoms, 9 k-points, cell with vacuum) on 16 vCPUs (AMD EPYC), summing to 49 min.", "r²SCAN+U single point (32 atoms, 4 k-points, spin-polarised, cell with vacuum): 31 s on 4 vCPUs (AMD EPYC).", "r²SCAN+U single point (192 atoms, 9 k-points, spin-polarised, cell with vacuum): 11 min on 32 vCPUs (AMD EPYC).", "r²SCAN+U single point with band energies, 4 runs (spin-polarised, cell with vacuum): from 2.6 min (64 atoms, 14 k-points, bands at 23 k-points) to 17 min (192 atoms, 4 k-points, bands at 12 k-points) on 16 vCPUs (AMD EPYC), summing to 43 min.", "r²SCAN+U single point with band energies (32 atoms, 24 k-points, bands at 1 k-point, spin-polarised): 40 s on 4 vCPUs (Intel Xeon).", "r²SCAN+U single point with band energies (192 atoms, 9 k-points, bands at 14 k-points, spin-polarised, cell with vacuum): 19 min on 32 vCPUs (AMD EPYC).", "HSE06 single point with band energies (32 atoms, 24 k-points, bands at 6 k-points, spin-polarised): 95 s on 32 vCPUs (AMD EPYC).", "HSE06 single point, 4 runs (spin-polarised, cell with vacuum): from 71 s (32 atoms, 4 k-points) to 8.9 min (128 atoms, 2 k-points) on 16 vCPUs (AMD EPYC), summing to 23 min.", "HSE06 single point (128 atoms, 4 k-points, spin-polarised, cell with vacuum): 21 min on 32 vCPUs (Intel Xeon).", "Together these used 77 vCPU-hours.", "These runs were for 5 cuts of its faces together."]}}